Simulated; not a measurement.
{"formula": "FeCo6Al5", "space_group": "Cmmm", "property": "phonon spectrum", "method": {"name": "harmonic phonons by finite displacements in r²SCAN", "program": "The DFT code for the forces and phonopy 4.13 for the interpolation, with our own scripts for the force constants and sums", "known_error": "In our tests on crystals that r²SCAN makes magnetic metals, the highest optical frequency at Γ, without any longitudinal shift, was typically 4% from the measured one and at worst 19% (12 crystals), but it gave a stable ferromagnet (hcp Co) a large imaginary mode in two programs."}, "notes": ["The force constants are from frozen waves at 14 distinct wavevectors, on a superlattice that is at least 11 Å across.", "The electrons are smeared by 0.15 eV, which weakens any anomaly that comes from the Fermi surface.", "The sums over the modes are given whether or not the crystal survives to each temperature, and leave out anharmonicity, thermal expansion, the electrons' part and the spins' part.", "The k-points can move a metal's low modes far: in our tests a denser mesh raised one by half in one metal, and made a large imaginary one real in another.", "An instability that the Fermi surface causes between the calculated wavevectors could be missed, as could a weak one to a uniform strain.", "The Debye temperature is that of a Debye spectrum with the same mean frequency, and can lie far from the usual one, which rests on the sound waves.", "The dispersion's lines are in the reciprocal axes of the conventional cell, and run from Γ up to the wave that doubles the primitive cell. A point with * is interpolated, which is least sure for the lowest branches, and can make a real mode imaginary.", "Wavevectors q are in the reciprocal axes of the conventional cell. After ≡ comes the shortest equivalent one.", "The remaining notes are on the crystal's structure and ground state.", "r²SCAN puts the magnetic metals Cr, Fe and Co too low in energy beside many of their compounds, so one that has been made can seem unstable, most of all where that element is among its competing phases.", "r²SCAN can give a metal moments that are too large, or that the real one lacks, and can choose the wrong order."], "values": {"has_imaginary_modes": false, "highest_frequency_cm-1": 418, "optical_frequencies_at_gamma_cm-1": [148, 161, 201, 210, 216, 216, 218, 221, 225, 225, 231, 236, 238, 239, 249, 252, 262, 264, 298, 315, 319, 328, 347, 348, 351, 360, 363, 366, 368, 376, 383, 394, 418], "frequencies_at_zone_boundary_cm-1": {"q = (1, 0, 0) ≡ (0, 1, 0)": [82, 85, 119, 129, 168, 175, 182, 183, 199, 207, 213, 214, 216, 217, 232, 247, 248, 249, 252, 259, 276, 306, 316, 325, 335, 343, 344, 347, 356, 360, 362, 363, 390, 391, 396, 410], "q = (0, 0, 1/2)": [132, 132, 140, 140, 179, 185, 194, 195, 196, 199, 214, 217, 218, 218, 223, 226, 232, 233, 269, 269, 273, 329, 331, 338, 344, 348, 350, 352, 360, 361, 367, 368, 371, 374, 384, 385], "q = (1, 0, 1/2) ≡ (0, 1, 1/2)": [141, 142, 149, 149, 152, 153, 156, 157, 207, 207, 211, 212, 224, 227, 232, 235, 245, 246, 263, 266, 267, 327, 334, 338, 339, 341, 341, 348, 357, 365, 367, 368, 370, 371, 384, 386], "q = (1/2, 1/2, 0)": [147, 157, 175, 185, 186, 187, 199, 207, 209, 211, 215, 217, 220, 232, 232, 233, 241, 245, 252, 253, 255, 300, 300, 308, 314, 331, 338, 346, 368, 369, 371, 383, 384, 394, 399, 402], "q = (1/2, 1/2, 1/2)": [167, 170, 174, 175, 193, 194, 196, 201, 208, 209, 209, 210, 218, 227, 235, 235, 237, 240, 244, 258, 278, 300, 328, 329, 335, 338, 356, 356, 356, 361, 361, 368, 369, 373, 377, 382]}, "dispersion_cm-1": {"(ζ, 0, 0)": {"ζ = 0": [0, 0, 0, 148, 161, 201, 210, 216, 216, 218, 221, 225, 225, 231, 236, 238, 239, 249, 252, 262, 264, 298, 315, 319, 328, 347, 348, 351, 360, 363, 366, 368, 376, 383, 394, 418], "ζ = 1/2": [126, 172, 187, 190, 190, 198, 198, 199, 202, 205, 210, 214, 226, 231, 231, 237, 240, 241, 250, 253, 255, 300, 308, 309, 309, 328, 338, 351, 361, 369, 377, 380, 386, 393, 399, 402], "ζ = 1": [82, 85, 119, 129, 168, 175, 182, 183, 199, 207, 213, 214, 216, 217, 232, 247, 248, 249, 252, 259, 276, 306, 316, 325, 335, 343, 344, 347, 356, 360, 362, 363, 390, 391, 396, 410]}, "(0, ζ, 0)": {"ζ = 0": [0, 0, 0, 148, 161, 201, 210, 216, 216, 218, 221, 225, 225, 231, 236, 238, 239, 249, 252, 262, 264, 298, 315, 319, 328, 347, 348, 351, 360, 363, 366, 368, 376, 383, 394, 418], "ζ = 1/2": [44, 65, 99, 125, 171, 172, 192, 209, 211, 215, 219, 227, 228, 230, 236, 242, 246, 248, 250, 252, 277, 302, 316, 326, 327, 344, 345, 352, 354, 361, 362, 369, 384, 388, 395, 414], "ζ = 1": [82, 85, 119, 129, 168, 175, 182, 183, 199, 207, 213, 214, 216, 217, 232, 247, 248, 249, 252, 259, 276, 306, 316, 325, 335, 343, 344, 347, 356, 360, 362, 363, 390, 391, 396, 410]}, "(0, 0, ζ)": {"ζ = 0": [0, 0, 0, 148, 161, 201, 210, 216, 216, 218, 221, 225, 225, 231, 236, 238, 239, 249, 252, 262, 264, 298, 315, 319, 328, 347, 348, 351, 360, 363, 366, 368, 376, 383, 394, 418], "ζ = 1/4*": [70, 71, 104, 160, 172, 190, 190, 207, 212, 217, 218, 221, 225, 226, 228, 232, 233, 243, 259, 263, 270, 315, 323, 323, 341, 344, 346, 357, 360, 363, 364, 367, 375, 379, 382, 409], "ζ = 1/2": [132, 132, 140, 140, 179, 185, 194, 195, 196, 199, 214, 217, 218, 218, 223, 226, 232, 233, 269, 269, 273, 329, 331, 338, 344, 348, 350, 352, 360, 361, 367, 368, 371, 374, 384, 385]}}, "density_of_states": {"bin_width_cm-1": 25, "percent_of_modes": [0, 0, 0, 1, 2, 3, 5, 10, 16, 14, 8, 0, 7, 11, 13, 10, 1]}, "mean_frequency_cm-1": 269, "mean_frequency_by_element_cm-1": {"Fe": 236, "Co": 224, "Al": 329}, "debye_temperature_of_the_mean_frequency_K": 515, "widest_gap_cm-1": 16, "branch_groups": [{"branches": 21, "range_cm-1": [0, 278], "kinetic_energy_percent": {"Co": 75, "Fe": 13, "Al": 12}}, {"branches": 15, "range_cm-1": [294, 418], "kinetic_energy_percent": {"Al": 84, "Co": 15}}], "zero_point_energy_meV_per_atom": 49.9, "vibrational_free_energy_meV_per_atom": {"50 K": 50, "100 K": 49, "200 K": 40, "298 K": 22, "600 K": -74, "1000 K": -258}, "vibrational_entropy_J_per_K_mol_atoms": {"50 K": 0.5, "100 K": 3.9, "200 K": 13.6, "298 K": 21.6, "600 K": 37.7, "1000 K": 50.2}, "isochoric_heat_capacity_J_per_K_mol_atoms": {"50 K": 1.8, "100 K": 9.1, "200 K": 18.3, "298 K": 21.5, "600 K": 24.0, "1000 K": 24.6}, "isochoric_specific_heat_at_298_K_J_per_g_K": 0.475, "mean_on_site_force_constant_N_per_m": {"Fe": 194, "Co": 187, "Al": 179}, "rms_displacement_along_one_axis_at_298_K_Å": {"Fe": 0.058, "Co": 0.06, "Al": 0.063}, "rms_displacement_along_one_axis_at_0_K_Å": {"Fe": 0.037, "Co": 0.037, "Al": 0.045}, "rms_displacement_by_axis_at_298_K_Å": {"Fe": {"a": 0.059, "b": 0.059, "c": 0.057}, "Co": {"a": 0.06, "b": 0.06, "c": 0.058}, "Al": {"a": 0.063, "b": 0.064, "c": 0.062}}}, "structure": {"cell": {"a": 4.038, "b": 12.133, "c": 5.589}, "sites": [["Fe", "2a", 0, 0, 0], ["Co", "4l", 0, 0.5, 0.2484], ["Co", "8n", 0, 0.1655, 0.2492], ["Al", "2d", 0, 0, 0.5], ["Al", "4i", 0, 0.3335, 0], ["Al", "4j", 0, 0.3322, 0.5]], "relaxed_in": "r²SCAN", "starting_structure": "a calculated one from the Alexandria database"}, "ground_state": {"method": "r²SCAN", "program": "dft", "energy_above_hull_meV_per_atom": 31, "magnetic_order": "antiferromagnetic"}, "notes_on_the_results": {"notes": ["The zone's boundary is listed only where a wave doubles the cell. The softest mode there has 66% of its kinetic energy on Co, 18% on Fe and 16% on Al, and moves the atoms mostly along a.", "The forces are those of its calculated antiferromagnetic order at 0 K."]}, "run_times": {"this_property": ["r²SCAN single point, 119 runs (spin-polarised): from 69 s (24 atoms, 288 k-points) to 46 min (96 atoms, 72 k-points) on 16 vCPUs, summing to 34 h.", "phonopy, phonon spectrum and thermal properties from given force constants (12 atoms): 3 s on 4 vCPUs (Intel Xeon).", "phonopy, phonon density of states from given force constants (12 atoms): 2 s on 4 vCPUs (Intel Xeon).", "phonopy, phonon dispersion from given force constants (12 atoms): 1 s on 4 vCPUs (Intel Xeon).", "Together these used 547 vCPU-hours."]}}